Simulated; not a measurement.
{"material": "amorphous Ti₅₄Si₄₆ oxide", "family": "optical oxide films and glasses", "design": {"base": "Ti", "second": "Si", "second_percent": 46, "third": null, "third_percent": 0, "fourth": null, "fourth_percent": 0}, "nominal_atomic_percent": {"O": 66.67, "Si": 15.33, "Ti": 18.0}, "method": "One cell of this glass, which learned potentials quenched from the melt and DFT then relaxed. One cell's values scatter about the glass's. Springs kept the hot anions from pairing. So fast a quench leaves more disorder than a real glass has, and the composition may really crystallise or unmix. VASP then calculated the cells in r²SCAN+rVV10 at one k-point, without spin. A cell counts as relaxed if no force is over 0.15 eV/Å. A learned potential proposes how the ions follow a strain or a field, and directions in which it slides are pinned. That can leave one cell's modulus a fifth too high. The moduli are Voigt's averages, an upper bound. Neighbours are counted within 1.32 times the cation's usual distance to its three nearest anions, and their means are over the cations. The mean bond length averages each kind of bond's median. The formation energy is from the elements' crystals and molecules, whose runs had their own cutoff and k-meshes, with no correction. The electrons' responses are plain r²SCAN's. The spectrum is of independent electrons on a finer mesh, with the empty bands raised by HSE06's shift. Tauc's line is fitted where α is 30,000 to 200,000 per cm, and no gap is given where it ends well below the cells' lowest transitions. The index is at 633 nm, from ε∞ in a finite field, with that spectrum's dispersion.", "check_against_measurements": {"summary": "Against measurements on dense films and bulk glasses of oxides and oxynitrides, this method's mean error, and its root-mean-square error in a change, were: density 1% low and 5% (45 cases); Young's modulus 18% low and 21% (29 cases); index 1% high and 3% (34 cases); dielectric constant κ 3% low and 37% (76 cases); Tauc gap 13% low and 23% (31 cases, and 1 with no value). Over amorphous materials of all sorts, they were 1% high and 2% for 50 bond lengths, and 1% high and 13% for 53 coordination numbers. No formation energy or thermal conductivity was compared.", "properties": {"density": {"bar": "met", "least_change_taken_as_resolved": "12%"}, "Young's modulus": {"bar": "missed, with an error in a change of 21% (23% among films), against a bar of 11% and 64% for predicting no change", "least_change_taken_as_resolved": "26%"}, "refractive index": {"bar": "missed, with an error in a change of 4.1% among films, against a bar of 3.5% and 19% for predicting no change", "least_change_taken_as_resolved": "7%"}, "dielectric constant κ": {"bar": "missed, with an error in a change of 37% (45% among films), against a bar of 15% and 90% for predicting no change", "least_change_taken_as_resolved": "57%"}, "Tauc gap": {"bar": "missed, with an error in a change of 23%, against a bar of 9% and 39% for predicting no change", "least_change_taken_as_resolved": "26%"}, "mean bond length": {"bar": "missed, with an error in a change of 2.7% among films, against a bar of 2% and 22% for predicting no change", "least_change_taken_as_resolved": "4%"}, "mean coordination number": {"bar": "missed, with an error in a change of 13% (15% among films), against a bar of 10% and 69% for predicting no change", "least_change_taken_as_resolved": "17%"}}}, "atoms_in_the_cell": {"O": 68, "Si": 16, "Ti": 18}, "density_g_per_cm3": 2.912, "youngs_modulus_gpa": 78.088, "mean_coordination": 4.647, "mean_bond_length_angstrom": 1.776, "formation_energy_ev_per_atom": -3.112, "bulk_modulus_gpa": 62.787, "shear_modulus_gpa": 30.203, "failures": [], "structure_from_the_learned_potential": {"cubic_cell_side_angstrom": 11.093, "positions_angstrom": {"O": [[4.95, 4.291, 9.403], [8.151, 7.236, 5.78], [8.55, 6.408, 8.62], [0.538, 4.048, 4.633], [1.936, 5.017, 0.706], [2.091, 0.203, 1.034], [6.684, 8.922, 10.739], [6.444, 2.663, 10.792], [10.438, 2.548, 3.11], [4.713, 2.077, 7.987], [9.034, 10.865, 3.671], [8.546, 8.952, 1.901], [2.689, 7.575, 6.738], [9.447, 4.359, 6.632], [1.144, 4.99, 7.519], [2.892, 3.41, 2.624], [6.808, 5.262, 10.939], [7.903, 1.931, 4.626], [2.291, 9.446, 2.758], [4.095, 5.096, 4.748], [8.933, 1.656, 10.45], [8.26, 10.867, 6.187], [1.957, 1.695, 8.559], [6.204, 0.088, 8.718], [5.779, 6.793, 8.956], [7.707, 8.893, 7.83], [5.616, 7.356, 6.327], [5.853, 3.161, 3.415], [8.27, 4.088, 3.098], [9.487, 10.79, 8.495], [1.367, 2.166, 6.108], [9.729, 8.887, 10.509], [8.354, 10.628, 0.126], [2.592, 2.588, 0.045], [10.068, 8.995, 6.574], [5.747, 0.175, 0.42], [10.261, 8.541, 3.771], [3.85, 1.996, 4.949], [9.897, 5.78, 4.508], [1.34, 0.691, 3.517], [3.94, 5.522, 7.358], [0.844, 10.587, 7.402], [10.921, 10.252, 1.909], [0.24, 6.942, 6.111], [1.908, 7.998, 0.272], [4.046, 10.451, 4.511], [0.711, 10.161, 10.125], [10.774, 6.278, 10.58], [5.802, 0.68, 6.108], [10.654, 5.245, 1.836], [6.65, 5.008, 7.442], [7.367, 2.3, 7.611], [8.095, 7.191, 0.195], [10.389, 2.465, 8.292], [0.101, 1.361, 10.394], [3.011, 6.455, 9.658], [10.303, 1.19, 5.543], [4.116, 8.89, 10.097], [10.948, 3.727, 10.831], [8.884, 4.0, 9.547], [3.623, 0.315, 9.638], [4.594, 7.005, 0.587], [1.687, 9.372, 5.225], [0.985, 7.895, 8.569], [3.703, 7.853, 4.286], [4.537, 4.189, 0.841], [3.399, 0.172, 6.891], [7.589, 1.73, 2.042]], "Si": [[8.878, 9.869, 7.298], [2.975, 3.794, 1.051], [7.407, 2.746, 3.304], [3.427, 1.111, 8.209], [5.257, 5.36, 8.264], [4.272, 0.554, 5.559], [9.668, 9.67, 2.801], [8.843, 0.677, 4.986], [1.366, 10.692, 2.323], [2.956, 9.272, 4.215], [3.363, 7.611, 10.753], [10.109, 2.683, 9.903], [8.276, 8.917, 0.282], [5.691, 4.058, 10.819], [0.343, 5.083, 0.44], [6.108, 1.28, 7.596]], "Ti": [[0.523, 2.043, 4.399], [9.975, 10.931, 10.228], [6.151, 7.09, 10.758], [4.082, 6.717, 5.655], [8.889, 5.848, 10.193], [11.088, 5.051, 6.074], [0.959, 8.919, 6.798], [7.193, 7.244, 7.244], [2.228, 6.36, 8.028], [10.075, 4.357, 3.285], [1.952, 1.013, 10.553], [5.275, 10.351, 10.099], [0.444, 1.332, 7.321], [7.318, 1.221, 0.376], [9.845, 7.486, 5.153], [0.495, 8.385, 10.258], [4.168, 3.481, 3.958], [8.198, 3.915, 7.782]]}}, "structure_relaxed_by_dft": {"cubic_cell_side_angstrom": 11.1, "positions_angstrom": {"O": [[4.957, 4.295, 9.406], [8.175, 7.214, 5.816], [8.547, 6.421, 8.637], [0.542, 4.048, 4.646], [1.941, 5.018, 0.694], [2.096, 0.197, 1.032], [6.699, 8.92, 10.719], [6.44, 2.653, 10.79], [10.452, 2.55, 3.123], [4.719, 2.083, 7.99], [9.053, 10.877, 3.672], [8.551, 8.963, 1.898], [2.691, 7.575, 6.746], [9.456, 4.375, 6.635], [1.14, 4.99, 7.532], [2.888, 3.41, 2.622], [6.82, 5.262, 10.94], [7.913, 1.938, 4.631], [2.274, 9.438, 2.763], [4.094, 5.089, 4.769], [8.939, 1.661, 10.457], [8.26, 10.88, 6.191], [1.955, 1.695, 8.565], [6.227, 0.097, 8.729], [5.78, 6.794, 8.962], [7.713, 8.906, 7.853], [5.618, 7.361, 6.343], [5.857, 3.168, 3.429], [8.285, 4.093, 3.101], [9.5, 10.809, 8.497], [1.379, 2.155, 6.114], [9.731, 8.897, 10.502], [8.364, 10.64, 0.127], [2.589, 2.586, 0.04], [10.072, 9.008, 6.585], [5.762, 0.154, 0.416], [10.271, 8.547, 3.776], [3.839, 2.0, 4.951], [9.918, 5.788, 4.506], [1.327, 0.678, 3.52], [3.936, 5.525, 7.367], [0.843, 10.594, 7.422], [10.926, 10.252, 1.894], [0.235, 6.95, 6.139], [1.907, 8.007, 0.27], [4.035, 10.46, 4.506], [0.709, 10.183, 10.145], [10.784, 6.288, 10.584], [5.798, 0.679, 6.107], [10.68, 5.253, 1.845], [6.655, 5.014, 7.441], [7.379, 2.299, 7.603], [8.102, 7.191, 0.201], [10.393, 2.477, 8.29], [0.103, 1.374, 10.39], [3.014, 6.454, 9.669], [10.313, 1.201, 5.552], [4.108, 8.898, 10.078], [10.931, 3.741, 10.842], [8.874, 4.004, 9.536], [3.631, 0.321, 9.644], [4.599, 7.019, 0.581], [1.688, 9.367, 5.242], [1.001, 7.915, 8.585], [3.705, 7.853, 4.294], [4.54, 4.19, 0.836], [3.398, 0.175, 6.897], [7.593, 1.737, 2.041]], "Si": [[8.88, 9.884, 7.303], [2.977, 3.793, 1.046], [7.414, 2.751, 3.308], [3.429, 1.118, 8.214], [5.26, 5.36, 8.262], [4.266, 0.555, 5.556], [9.676, 9.677, 2.801], [8.855, 0.68, 4.989], [1.363, 10.69, 2.317], [2.95, 9.272, 4.22], [3.364, 7.622, 10.755], [10.112, 2.693, 9.901], [8.282, 8.925, 0.278], [5.697, 4.056, 10.821], [0.346, 5.093, 0.437], [6.115, 1.282, 7.595]], "Ti": [[0.539, 2.044, 4.41], [9.978, 10.95, 10.232], [6.159, 7.092, 10.763], [4.085, 6.723, 5.661], [8.892, 5.85, 10.205], [0.001, 5.053, 6.086], [0.955, 8.917, 6.816], [7.195, 7.255, 7.266], [2.234, 6.359, 8.038], [10.09, 4.362, 3.292], [1.952, 1.005, 10.556], [5.286, 10.353, 10.095], [0.445, 1.326, 7.331], [7.324, 1.22, 0.375], [9.854, 7.486, 5.158], [0.492, 8.405, 10.268], [4.167, 3.483, 3.962], [8.196, 3.917, 7.777]]}}, "run_times": ["melt and quench on the learned potential PET-MAD-S 1.6 (with VASP's single points, to correct its pressure), 6 runs (99 to 102 atoms): 6,993 to 8,351 s each on 4 vCPUs (AMD EPYC).", "r²SCAN+rVV10 relaxation in VASP, 6 runs (99 to 102 atoms): 423 to 2,712 s each on 16 vCPUs (AMD EPYC, Intel Xeon).", "r²SCAN response to a field in VASP, 4 runs (99 to 102 atoms): 968 to 2,473 s each on 16 vCPUs (AMD EPYC, Intel Xeon).", "r²SCAN response to a field in VASP (again, by damped steps, as the Born charges had missed their sum rule) (99 atoms): 2,591 s on 16 vCPUs (AMD EPYC).", "r²SCAN+rVV10 force constants in VASP, 4 runs (99 to 102 atoms): 615 to 2,244 s each on 16 vCPUs (AMD EPYC, Intel Xeon).", "r²SCAN+rVV10 elastic constants in VASP, with no result: 1,376 s on 16 vCPUs (AMD EPYC).", "HSE06 levels in VASP, 4 runs (99 to 102 atoms): 164 to 262 s each on 16 vCPUs (AMD EPYC, Intel Xeon).", "r²SCAN optical spectrum in VASP, 4 runs (99 to 102 atoms): 568 to 1,142 s each on 16 vCPUs (AMD EPYC, Intel Xeon).", "r²SCAN+rVV10 elastic constants in VASP, 5 runs (99 to 102 atoms): 945 to 2,068 s each on 16 vCPUs (AMD EPYC, Intel Xeon)."]}